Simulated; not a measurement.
{"formula": "MnV2O4", "space_group": "I4_1/a", "property": "electric field gradients and quadrupole couplings", "method": {"name": "r²SCAN+U (U = 1.7 eV on Mn and 1 eV on V)", "program": "dft", "known_error": "In our tests on 74 crystals, none a known magnet or with a U, 83 quadrupole couplings lay typically 10% from the measured ones, but small ones can be far off, and in four salts with nearly degenerate d orbitals Fe's Mössbauer splittings were mostly 1.6 to 3 times too large."}, "notes": ["The gradients are for atoms at rest. Vzz is the tensor's principal value of largest size. A coupling is the size of eQVzz/h, for the isotope's tabulated quadrupole moment Q (Stone, IAEA, INDC(NDS)-0833, 2021).", "The gradients are those of the magnetic state, whose order, uneven filling of the orbitals or slight distortion can give a site a gradient or an asymmetry that the structure's symmetry forbids. Where it makes a site's atoms differ, the largest is given. An NQR line leaves out the hyperfine field of that order, which would split it.", "The remaining notes are on the crystal's structure and ground state.", "In our tests on oxides, the gap in r²SCAN with a U missed measured ones by 0.5 eV on average, and was about as often too wide as too narrow.", "r²SCAN+U can choose the wrong magnetic order, or give one to a crystal that really has none.", "With a U, an order of the d orbitals can distort a crystal far more than it really does."], "caution": "The crystal's structure or ground state is in some doubt; see the notes after the results.", "values": {"sites": {"Mn": {"Vzz_1e21_V_per_m2": 1.25, "asymmetry": 0.0, "isotope": "55Mn", "quadrupole_coupling_size_MHz": 9.94, "highest_NQR_line_MHz": 2.98}, "V": {"Vzz_1e21_V_per_m2": -7.75, "asymmetry": 0.16, "Vzz_axis": "at 66° to its shortest bond (to O)", "isotope": "51V", "quadrupole_coupling_size_MHz": 9.74, "highest_NQR_line_MHz": 2.08}, "O": {"Vzz_1e21_V_per_m2": -0.78, "asymmetry": 0.36, "isotope": "17O", "quadrupole_coupling_size_MHz": 0.482, "highest_NQR_line_MHz": 0.141}}}, "structure": {"origin_choice": 2, "cell": {"a": 6.107, "c": 8.327}, "sites": [["Mn", "4a", 0, 0.25, 0.125], ["V", "8d", 0, 0, 0.5], ["O", "16f", 0.0083, 0.0287, 0.7401]], "relaxed_in": "r²SCAN+U (U = 1.7 eV on Mn and 1 eV on V)", "starting_structure": "a measured one from the Crystallography Open Database"}, "ground_state": {"method": "r²SCAN+U", "program": "dft", "energy_above_hull_meV_per_atom": 0, "magnetic_order": "ferrimagnetic"}, "notes_on_the_results": {"notes": ["By Löwdin's projections, V's d orbitals hold 3.29 electrons, and dxy + dx²−y² − (dxz + dyz)/2 − dz² is −0.57, with z along the axis of Vzz. These counts move charge from anions to cations, so they compare only between sites with like neighbours, and to about 0.03 electron. A positive imbalance makes Vzz more positive, but uneven p orbitals, which aren't counted, often outweigh it.", "The remaining notes are on the crystal's structure and ground state.", "The crystal's relaxation began in space group Fd-3m with 14 atoms in the primitive cell, and didn't keep that symmetry.", "The electrons with a U may settle in several states, and this is the lowest that a search found in this cell."]}, "run_times": {"this_property": ["r²SCAN+U single point with electric field gradients (14 atoms, 294 k-points, spin-polarised): 56 s on 16 vCPUs (AMD EPYC).", "r²SCAN+U single point (14 atoms, 294 k-points, spin-polarised): 75 s on 16 vCPUs (AMD EPYC).", "Together these used 35 vCPU-minutes."]}}